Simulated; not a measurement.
{"formula": "Ta2GaAl", "space_group": "Cmcm", "property": "optical response and colour of a metal", "method": {"name": "r²SCAN", "program": "dft", "known_error": "In our tests on 21 metals, its reflectance near 633 nm missed the measured one by 4 percentage points in the median, but by 19 to 28 in copper, TiN and AuAl₂, and in an earlier test by 38 in VN."}, "notes": ["The spectrum is that of independent particles, without local fields or spin–orbit coupling. The free electrons' damping isn't calculated, but taken as 0.1 eV. The transitions between bands are smeared by 0.1 eV, and their lifetimes, which would smooth peaks and dips, are left out.", "A reflectance is a flat surface's at normal incidence, and the colour is that of its mirror reflection in daylight. They and ε are means over polarisations. The film is free-standing and has that mean ε, and the sunlight is AM1.5G. The sphere is far smaller than the wavelength, and a value for a range is a mean over photon energy.", "The lowest plasmon is taken as the first energy at which ε₁ rises through zero with an ε₂ under 2, or under 5 if that zero is sharp. The strongest peak of energy loss can lie far higher. Over 8 eV ε₁ often grazes zero, so the plasmon can be many eV wide, and another zero could have counted. Its energy hasn't been tested against measurement."], "values": {"unscreened_plasma_energy_of_free_electrons_eV": 2.91, "least_unscreened_plasma_energy_over_polarisations_eV": 2.52, "polarisation_of_plasmon_and_onset": "along c", "lowest_plasmon_eV": 19.72, "interband_onset_eV": null, "reflectance_percent": {"450 nm": 50, "550 nm": 52, "633 nm": 54, "650 nm": 54}, "permittivity_at_633_nm": {"ε1": 4.1, "ε2": 24}, "interband_ε2": {"0.5 eV": 56, "0.75 eV": 42, "1 eV": 39, "1.25 eV": 34, "1.5 eV": 28, "2 eV": 24, "3 eV": 17, "5 eV": 10}, "colour_CIELAB": {"L*": 77, "a*": 2, "b*": 2, "C*": 3}, "sunlight_absorbed_by_an_opaque_piece_percent": 44, "daylight_through_a_10_nm_film_percent": 21, "width_of_hyperbolic_range_eV": 0.0, "absorption_of_a_small_sphere_in_water_um2_per_um3": {"400 to 700 nm": 12, "700 to 1350 nm": 4.3}, "mean_interband_ε2_from_800_to_2500_nm": 39}, "structure": {"cell": {"a": 7.942, "b": 6.53, "c": 5.011}, "sites": [["Ta", "8g", 0.1911, 0.3367, 0.25], ["Ga", "4c", 0, 0.6631, 0.25], ["Al", "4a", 0, 0, 0]], "relaxed_in": "r²SCAN", "starting_structure": "a calculated one from the Alexandria database"}, "ground_state": {"method": "r²SCAN", "program": "dft", "energy_above_hull_meV_per_atom": 76, "magnetic_order": "none"}, "notes_on_the_results": {"notes": ["The free electrons' plasma energy is 2.91 eV (2.7 along a, 2.5 along b and 3.5 along c). The plasmon is given for light polarised along c, where the crystal conducts best. That polarisation's ε₁ first rises through zero at 0.80 eV, but with an ε₂ of 42 that is too damped to count as a plasmon. The lowest zero that is sharp, or has little loss, is the plasmon at 19.72 eV.", "Up to 8 eV, the mean ε₂ of the transitions between bands has a local peak of 11 at 7.0 eV. For light polarised along c, the ε₂ of the transitions between bands is already over 1 at 0.3 eV, the lowest energy that is looked at, so no onset is given. A clear window, in which it stays under 1 just above the plasmon, is looked for only where the plasmon lies under 5 eV.", "The absorption of a small sphere of it in water has no strong, clear peak between 0.5 and 5 eV, but rises to 46 μm² per μm³ by 5 eV. The sphere's plasmon needs ε₁ near −3.5 and a small ε₂.", "From 3.56 eV to 6.93 eV, ε₁ is negative for one polarisation and positive for another, and that is the widest of several such stretches. But to count as hyperbolic it has to be larger in size than ε₂ in both, and no such range is 0.05 eV wide. Within that stretch it comes nearest at 5.88 eV, where ε is 1.4 + 8.5i along a, 1.0 + 8.8i along b and −1.4 + 9.0i along c."]}, "run_times": {"this_property": ["r²SCAN single point with independent-particle optics (8 atoms, 504 k-points, 252-point k-mesh for the optics, 103 bands, k·p interpolation between the k-points): 68 s on 4 vCPUs (AMD EPYC)."]}}